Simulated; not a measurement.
{"title": "AsH₃(g) → AsH₂* + H*, at the two atoms of one dimer (bare In and bare P) on InP(001)-2×4 with mixed dimers", "sort": "dissociative adsorption", "process": "epitaxy on InP from the vapour, or its doping, pretreatment or contamination", "equation": "AsH₃(g) → AsH₂* + H*", "surface": "InP(001)-2×4 with mixed dimers: one In–P dimer on a whole layer of paired In atoms. It is clean. The site is the two atoms of one dimer (In and P), which are bare. In the equation, * marks a group on the surface.", "molecules": ["arsine"], "series": [{"series": "dissociative adsorption, as the reaction changes (crystal: InP; face: (001)-2×4 with mixed dimers; cover of the other sites: none; at the two atoms of one dimer (bare In and bare P))", "what_changes": "the reaction", "here": "AsH₃(g) → AsH₂* + H*"}, {"series": "dissociative adsorption, as the crystal changes (reaction: AsH₃(g) → AsH₂* + H*; face: (001)-2×4 with mixed dimers; cover of the other sites: none; site: the two atoms of one dimer)", "what_changes": "the crystal", "here": "InP, at the two atoms of one dimer (bare In and bare P)"}, {"series": "dissociative adsorption, as the face changes (reaction: AsH₃(g) → AsH₂* + H*; crystal: InP; cover of the other sites: none)", "what_changes": "the face", "here": "(001)-2×4 with mixed dimers, at the two atoms of one dimer (bare In and bare P)"}], "method": {"slab": "The slab has 7 atomic layers, and was built at the bulk's r²SCAN+rVV10 lattice constants. Its lowest two layers are held, as is the underside's ending of H on three dangling bonds in four. The top's reconstruction and cover were chosen, and weren't tested against others. For this record DFT relaxed all but the 56 held atoms of the slab's 124 (In₅₀P₅₀H₂₄), in a periodic cell of 16.65 by 16.65 Å at 90° (2.77 nm²) that is 27.5 Å high.", "dft": "Plane-wave PAW DFT in our DFT code, with a cutoff of 510 eV (around which the plane waves fade out), the single k-point (0.25, 0.25), Gaussian smearing of 0.02 eV and a dipole correction. Each gas is one molecule in a box, at the same cutoff. Structures were converged on r²SCAN+rVV10's own forces, to 0.03 eV/Å unless a doubt says otherwise, by our optimiser, in which a learned potential only chooses the next point. Each energy is then a single point with a search for lower electronic states, magnetic ones included. The values in HSE06-D3(BJ), rev-vdW-DF2, RPBE and ωB97M-V are such single points on r²SCAN+rVV10's structures, and not those methods' own minima or saddles. RPBE has no dispersion term, so can put a state that dispersion binds, as it does a large adsorbed molecule, far too high.", "search": "Paths were searched with the potential PET-MAD (PET-MAD-S 1.6, learned from r²SCAN without spin), with D3(BJ) added. From 2 choices of reacting atoms it relaxed 112 poses with the bonds half made, tried to climb from 16 of them to saddles, and drove the bonds from 10 other starts, and found 15 paths, repeats included. The choices were of these sorts: AsH₂ goes to the In atom and H to the P atom; AsH₂ goes to the P atom and H to the In atom. 3 of the lowest paths were then tried in DFT. The record gives one that runs downhill from the gas if there is one, and otherwise the lowest, preferring those without side reactions. Each saddle has a negative curvature in DFT, and was followed down on both sides. A lower path, or another reaction altogether, may exist. Any barrier between the gas and the path's start wasn't searched for in DFT.", "zero_point_terms": "They are harmonic, from the vibrations of 10 atoms at and around the reacting bonds, with all the others held. Each is for r²SCAN+rVV10's own states, and needn't suit a method whose value is between others.", "warnings": "The optimiser's points go through the program's interface for dynamics, which can warn of a trajectory's energy whenever the search jumps to an unrelated structure. A real change of electronic state at a given structure shows against its single point, and is then listed as a doubt."}, "known_errors": ["This sort of step missed our check against measurements. Against 3 measured activation energies of hydrides' and HCl's sticking on Si(001) and Ge(001), with zero-point terms added and the lowest of our mechanisms for each, r²SCAN+rVV10 was off by 0.33 eV on average (98% of their mean size), and too low in each. On the same structures the error was 0.26 eV (77%) in HSE06-D3(BJ), 0.21 eV (62%) in rev-vdW-DF2, 0.19 eV (57%) in RPBE. An apparent activation energy of sticking is only a rough measure of the saddle's energy from the gas.", "In 94 random steps of this kind, a second search with two to four times the tries found a path more than 0.1 eV lower, or one with no barrier, in 6, where barriers averaged 1.0 eV. Six slower ones hadn't ended, and neither search can find a mechanism that wasn't among its routes.", "On our structures, mostly of non-metals, VASP's single points repeated 133 of r²SCAN+rVV10's barriers to 0.008 eV on average (1% of their mean size), and 159 reaction energies to 0.012 eV (1%). A finer k-mesh moved such values by under 0.01 eV on average (under 1%), and by 0.17 eV at most.", "Energies are electronic ones, extrapolated to no smearing, with no zero-point, thermal or entropy terms and no spin–orbit coupling. They hold for this slab and coverage, and the slab's size wasn't varied for this case."], "reacting_bonds": {"site_and_mechanism": "AsH₂ goes to the In atom and H to the P atom", "bonds_to_form": ["As125–In2", "H126–P3"], "bonds_to_break": ["As125–H126"]}, "outcome": "One saddle was found on the path.", "values": [{"quantity": "barrier", "definition": "The energy of the saddle less that of the adsorbed complex. The path itself starts 0.08 eV above the latter, and no barrier between those two was calculated.", "eV": {"r²SCAN+rVV10": 0.82, "HSE06-D3(BJ)": 0.9, "rev-vdW-DF2": 0.81, "RPBE": 0.67, "ωB97M-V": 1.12}, "agreement": "The slab's 4 methods with dispersion span 0.31 eV, or 38% of r²SCAN+rVV10's value.", "zero_point_term_to_add_eV": {"r²SCAN+rVV10": -0.09}}, {"quantity": "saddle's energy from the gas", "definition": "The energy of the saddle less that of the reactants apart. It's negative where the saddle lies below the gas's level.", "eV": {"r²SCAN+rVV10": 0.31, "HSE06-D3(BJ)": 0.25, "rev-vdW-DF2": 0.41, "RPBE": 0.7, "ωB97M-V": 0.6}, "agreement": "The slab's 4 methods with dispersion agree on the sign, and span 0.35 eV, or 113% of r²SCAN+rVV10's value. RPBE, without dispersion, has the same sign as r²SCAN+rVV10.", "zero_point_term_to_add_eV": {"r²SCAN+rVV10": -0.05}}, {"quantity": "reverse barrier", "definition": "The energy of the saddle less that of the path's end.", "eV": {"r²SCAN+rVV10": 1.36, "HSE06-D3(BJ)": 1.4, "rev-vdW-DF2": 1.32, "RPBE": 1.4, "ωB97M-V": 1.68}, "agreement": "The slab's 4 methods with dispersion span 0.36 eV, or 26% of r²SCAN+rVV10's value.", "zero_point_term_to_add_eV": {"r²SCAN+rVV10": -0.09}}, {"quantity": "adsorption energy", "definition": "The energy of the adsorbed complex less that of the reactants apart. It's negative where the gas binds, before it reacts. Only places near the reacting sites were searched.", "eV": {"r²SCAN+rVV10": -0.51, "HSE06-D3(BJ)": -0.65, "rev-vdW-DF2": -0.4, "RPBE": 0.03, "ωB97M-V": -0.51}, "agreement": "The slab's 4 methods with dispersion agree on the sign, and span 0.25 eV, or 49% of r²SCAN+rVV10's value.", "zero_point_term_to_add_eV": {"r²SCAN+rVV10": 0.04}}, {"quantity": "reaction energy", "definition": "The energy of the path's end less that of the reactants apart. It's negative where the step releases energy. The product is the minimum in which this path ends, and may not be the lowest.", "eV": {"r²SCAN+rVV10": -1.05, "HSE06-D3(BJ)": -1.15, "rev-vdW-DF2": -0.91, "RPBE": -0.69, "ωB97M-V": -1.07}, "agreement": "The slab's 4 methods with dispersion agree on the sign, and span 0.24 eV, or 23% of r²SCAN+rVV10's value. RPBE, without dispersion, has the same sign as r²SCAN+rVV10.", "zero_point_term_to_add_eV": {"r²SCAN+rVV10": 0.04}}], "rate_constants": {"about": "log₁₀ of rates in s⁻¹ over one saddle at one site, by harmonic transition-state theory. Each takes its method's energies, and r²SCAN+rVV10's quantum vibrations of the atoms that the zero-point terms cover, with those under 50 cm⁻¹ raised to that. The spread is that of the methods with dispersion. It isn't the whole error, since tunnelling, other paths, anharmonic motion and the other atoms' entropy are left out. None is given where a barrier is too low for the theory, or from a molecule that the method binds by under 3kT. They haven't been checked against measurements, and aren't rates of growth or etching.", "tables": [{"of": "From the gas over the saddle. It's for a free site and an ideal gas at 1 Torr, and holds while adsorbed molecules mostly desorb again. None is given where they would mostly fill the site.", "rates": [{"celsius": 400, "log10_per_second": {"r²SCAN+rVV10": 0.3, "HSE06-D3(BJ)": 0.7, "rev-vdW-DF2": -0.5, "RPBE": -2.7, "ωB97M-V": -1.9}, "spread_in_decades": 2.6}, {"celsius": 550, "log10_per_second": {"r²SCAN+rVV10": 0.8, "HSE06-D3(BJ)": 1.2, "rev-vdW-DF2": 0.2, "RPBE": -1.6, "ωB97M-V": -1.0}, "spread_in_decades": 2.2}, {"celsius": 700, "log10_per_second": {"r²SCAN+rVV10": 1.2, "HSE06-D3(BJ)": 1.5, "rev-vdW-DF2": 0.6, "RPBE": -0.9, "ωB97M-V": -0.4}, "spread_in_decades": 1.9}]}, {"of": "From the adsorbed complex over the saddle. The molecule can desorb instead, so this doesn't rank gases by how readily they react.", "rates": [{"celsius": 400, "log10_per_second": {"r²SCAN+rVV10": 6.5, "HSE06-D3(BJ)": 5.9, "rev-vdW-DF2": 6.5, "RPBE": null, "ωB97M-V": 4.2}, "spread_in_decades": 2.3}, {"celsius": 550, "log10_per_second": {"r²SCAN+rVV10": 7.5, "HSE06-D3(BJ)": 7.0, "rev-vdW-DF2": 7.5, "RPBE": null, "ωB97M-V": 5.6}, "spread_in_decades": 1.9}, {"celsius": 700, "log10_per_second": {"r²SCAN+rVV10": 8.2, "HSE06-D3(BJ)": 7.8, "rev-vdW-DF2": 8.2, "RPBE": null, "ωB97M-V": 6.6}, "spread_in_decades": 1.6}]}, {"of": "Backwards from the path's end over the saddle.", "rates": [{"celsius": 400, "log10_per_second": {"r²SCAN+rVV10": 3.1, "HSE06-D3(BJ)": 2.8, "rev-vdW-DF2": 3.4, "RPBE": 2.8, "ωB97M-V": 0.7}, "spread_in_decades": 2.7}, {"celsius": 550, "log10_per_second": {"r²SCAN+rVV10": 4.8, "HSE06-D3(BJ)": 4.6, "rev-vdW-DF2": 5.1, "RPBE": 4.6, "ωB97M-V": 2.9}, "spread_in_decades": 2.2}, {"celsius": 700, "log10_per_second": {"r²SCAN+rVV10": 6.1, "HSE06-D3(BJ)": 5.9, "rev-vdW-DF2": 6.3, "RPBE": 5.9, "ωB97M-V": 4.5}, "spread_in_decades": 1.8}]}]}, "states": {"about": "All of these are r²SCAN+rVV10's, unless a key names another method. An atom's number is its place in the cell, and a bonded neighbour is any atom within about 1.3 times the sum of the covalent radii, which at a saddle can be a mere contact. Energies count from the surface before the step, with any arriving gas far away. An imaginary wavenumber is from DFT's curvature along a direction that the optimiser's model gave, so its size is a lower limit. Stiff vibrations are the harmonic ones above 1300 cm⁻¹, of the atoms around the reacting bonds alone. A slab's gap and edges are those of the whole thin slab at its k-points, surface states and underside included, so they aren't the material's own. Those points omit Γ, so they can overstate even the slab's gap, and serve only to compare states. Where a molecule has no bound empty level, its LUMO is a state of its box. The dipole is the whole cell's, and is positive where its positive end is on top.", "in_order": [{"state": "the surface before the step", "is": "a minimum", "bonded_neighbours_Å": {"In2": "P3 2.56, In11 2.82, In10 2.82", "P3": "In15 2.56, In14 2.56, In2 2.56"}, "bader_charges_e": {"In2": 0.45, "P3": -0.83}, "gap_eV": {"r²SCAN+rVV10": 1.38, "HSE06-D3(BJ)": 1.7}, "band_edges_from_the_vacuum_eV": {"r²SCAN+rVV10": {"highest_filled": -4.67, "lowest_empty": -3.29}, "HSE06-D3(BJ)": {"highest_filled": -4.77, "lowest_empty": -3.07}}, "dipole_e_Å": 0.25}, {"state": "the arriving gas", "is": "a molecule of AsH₃", "lengths_Å": {"As125–H126": 1.52}, "stiff_vibrations_per_cm": [2189, 2204, 2204], "bonded_neighbours_Å": {"As125": "H128 1.52, H127 1.52, H126 1.52", "H126": "As125 1.52"}, "bader_charges_e": {"As125": 0.75, "H126": -0.25}, "homo_lumo_gap_eV": {"r²SCAN+rVV10": 6.79, "HSE06-D3(BJ)": 6.85}}, {"state": "the adsorbed complex", "is": "a minimum off the path, the lowest that was found with the gas whole, which may lie at another site", "energy_eV": -0.51, "lengths_Å": {"As125–H126": 1.51, "As125–In9": 2.93, "H128–In12": 2.95}, "stiff_vibrations_per_cm": [2191, 2214, 2223], "bonded_neighbours_Å": {"In9": "P29 2.58, P25 2.58, In10 2.86, As125 2.93", "In12": "P32 2.57, P28 2.57, In11 2.86", "As125": "H128 1.51, H127 1.51, H126 1.51, In9 2.93", "H126": "As125 1.51", "H128": "As125 1.51"}, "bader_charges_e": {"In9": 0.59, "In12": 0.55, "As125": 0.73, "H126": -0.22, "H128": -0.23, "sum over the atoms from the gas": 0.06}, "gap_eV": {"r²SCAN+rVV10": 1.37, "HSE06-D3(BJ)": 1.7}, "dipole_e_Å": 0.45, "other_bonds_since_the_reactants": "In9–As125 formed"}, {"state": "the path's start", "is": "a minimum", "energy_eV": -0.43, "lengths_Å": {"As125–In2": 2.88, "H126–P3": 4.33, "As125–H126": 1.51}}, {"state": "the saddle", "is": "a saddle", "energy_eV": 0.31, "lengths_Å": {"As125–In2": 2.74, "H126–P3": 1.81, "As125–H126": 1.75}, "angles_deg": {"H126–As125–In2": 78, "As125–H126–P3": 129}, "imaginary_wavenumber_per_cm": 867, "stiff_vibrations_per_cm": [2133, 2234], "bonded_neighbours_Å": {"In2": "P3 2.66, As125 2.74, In11 2.81, In10 2.81", "P3": "H126 1.81, In15 2.56, In14 2.57, In2 2.66", "As125": "H127 1.51, H128 1.52, H126 1.75, In2 2.74", "H126": "As125 1.75, P3 1.81"}, "bader_charges_e": {"In2": 0.46, "P3": -0.8, "As125": 0.32, "H126": 0.02, "sum over the atoms from the gas": -0.11}, "gap_eV": {"r²SCAN+rVV10": 1.37, "HSE06-D3(BJ)": 1.72}, "dipole_e_Å": 0.37}, {"state": "the path's end", "is": "a minimum", "energy_eV": -1.05, "lengths_Å": {"As125–In2": 2.63, "H126–P3": 1.42, "As125–H126": 3.98}, "stiff_vibrations_per_cm": [2160, 2172, 2393], "bonded_neighbours_Å": {"In2": "As125 2.63, P3 2.72, In11 2.83, In10 2.84", "P3": "H126 1.42, In15 2.60, In14 2.60, In2 2.72", "As125": "H128 1.52, H127 1.52, In2 2.63", "H126": "P3 1.42"}, "bader_charges_e": {"In2": 0.48, "P3": -0.13, "As125": 0.25, "H126": -0.5, "sum over the atoms from the gas": -0.77}, "gap_eV": {"r²SCAN+rVV10": 1.35, "HSE06-D3(BJ)": 1.68}, "dipole_e_Å": 0.04}]}, "structures": {"about": "Positions in Å of the reacting groups and the atoms that hold them, with the vacuum along +z. The slab is periodic in its plane, so two bonded atoms may be printed a cell apart. The minima and saddles are r²SCAN+rVV10's.", "the path's start": "In2 8.39 7.39 15.61; P3 8.39 9.96 15.83; In10 6.07 6.28 14.43; In11 10.71 6.31 14.42; In14 6.49 10.33 14.17; In15 10.30 10.31 14.16; As125 8.36 6.98 18.46; H126 7.24 7.59 19.27; H127 9.47 7.49 19.33; H128 8.27 5.62 19.10", "the saddle": "In2 8.39 7.23 15.76; P3 8.39 9.88 15.68; In10 6.09 6.28 14.44; In11 10.68 6.31 14.43; In14 6.38 10.34 14.15; In15 10.40 10.33 14.15; As125 8.48 8.12 18.36; H126 8.28 9.60 17.46; H127 9.93 8.25 18.74; H128 7.96 7.68 19.71", "the path's end": "In2 8.40 7.08 16.11; P3 8.39 9.73 15.52; In10 6.22 6.28 14.47; In11 10.57 6.32 14.46; In14 6.29 10.34 14.11; In15 10.49 10.32 14.11; As125 8.28 7.10 18.73; H126 8.40 10.52 16.70; H127 9.76 7.42 18.83; H128 8.56 5.61 18.77"}, "run_times": ["relaxations with the learned potential PET-MAD and D3(BJ) (124 atoms): 37 s on 8 vCPUs (AMD EPYC).", "search for the step's paths with the learned potential PET-MAD and D3(BJ) (128 atoms): 2,703 s on 16 vCPUs (AMD EPYC).", "r²SCAN+rVV10 relaxation in our DFT code, with the learned potential PET-MAD choosing the steps, 4 runs (124 to 128 atoms): 104 to 862 s each on 16 vCPUs (AMD EPYC, Intel Xeon).", "r²SCAN+rVV10 single point in our DFT code, with a search for lower electronic states, 7 runs (124 to 128 atoms): 142 to 614 s each on 16 vCPUs (AMD EPYC, AMD EPYC 9R45, Intel Xeon).", "r²SCAN+rVV10 relaxation of a molecule in our DFT code, with the learned potential PET-MAD choosing the steps (4 atoms): 14 s on 8 vCPUs (AMD EPYC).", "r²SCAN+rVV10 single point of a molecule in our DFT code, with a search for lower electronic states (4 atoms): 15 s on 8 vCPUs (AMD EPYC).", "r²SCAN+rVV10 search for saddles and their ends in our DFT code, with the learned potential PET-MAD choosing the steps (128 atoms): 4,371 s on 16 vCPUs (Intel Xeon).", "rev-vdW-DF2 single point of a molecule in our DFT code, with a search for lower electronic states (4 atoms): 11 s on 8 vCPUs (AMD EPYC).", "RPBE single point of a molecule in our DFT code, with a search for lower electronic states (4 atoms): 7 s on 8 vCPUs (AMD EPYC).", "HSE06-D3(BJ) single point of a molecule in our DFT code, with a search for lower electronic states (4 atoms): 12 s on 8 vCPUs (AMD EPYC).", "ωB97M-V single point of a molecule in our DFT code, with a search for lower electronic states (4 atoms): 36 s on 8 vCPUs (AMD EPYC).", "rev-vdW-DF2 single point in our DFT code, with a search for lower electronic states (124 atoms): 137 s on 16 vCPUs (AMD EPYC).", "RPBE single point in our DFT code, with a search for lower electronic states (124 atoms): 253 s on 16 vCPUs (Intel Xeon).", "HSE06-D3(BJ) single point in our DFT code, with a search for lower electronic states (124 atoms): 2,282 s on 16 vCPUs (Intel Xeon).", "a run of our DFT code that needed more memory, 2 runs (124 to 128 atoms): 1,750 to 2,548 s each on 16 vCPUs (AMD EPYC 9755, Intel Xeon).", "ωB97M-V single point in our DFT code, with a search for lower electronic states (124 atoms): 4,007 s on 32 vCPUs (AMD EPYC 9755).", "rev-vdW-DF2 single points on 3 structures in our DFT code, with a search for lower electronic states (128 atoms): 587 s on 16 vCPUs (Intel Xeon).", "RPBE single points on 3 structures in our DFT code, with a search for lower electronic states (128 atoms): 1,263 s on 16 vCPUs (Intel Xeon).", "HSE06-D3(BJ) single points on 3 structures in our DFT code, with a search for lower electronic states (128 atoms): 3,550 s on 16 vCPUs (AMD EPYC).", "ωB97M-V single points on 3 structures in our DFT code, with a search for lower electronic states (128 atoms): 6,279 s on 32 vCPUs (AMD EPYC).", "r²SCAN+rVV10 force constants by finite differences in our DFT code, 4 runs (124 to 128 atoms): 1,588 to 3,024 s each on 16 vCPUs (Intel Xeon).", "r²SCAN+rVV10 force constants by finite differences in our DFT code (4 atoms): 38 s on 8 vCPUs (AMD EPYC)."]}